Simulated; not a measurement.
{"formula": "RbK3In2Br6", "space_group": "C2/m", "property": "electric field gradients and quadrupole couplings", "method": {"name": "r²SCAN+rVV10", "program": "dft", "known_error": "In our tests on 74 crystals, 83 quadrupole couplings of various elements lay typically 10% from the measured ones, and within 25% four times in five, though small ones can be far off."}, "notes": ["The gradients are for atoms at rest. Vzz is the tensor's principal value of largest size. A coupling is the size of eQVzz/h, for the isotope's tabulated quadrupole moment Q (Stone, IAEA, INDC(NDS)-0833, 2021). A site's number counts its element's sites in the structure's order.", "Spin–orbit coupling is left out, which can move the gradients at and beside In. In our tests it moved some heavy elements' by next to nothing, and Bi's in Bi₂Se₃ by over half.", "The remaining notes are on the crystal's structure and ground state.", "The gap of a halide in r²SCAN+rVV10 is typically 25 to 35% too narrow, by our tests."], "structure": {"cell": {"a": 20.42, "b": 4.653, "c": 9.38, "beta": 104.08}, "sites": [["Rb", "2a", 0, 0, 0], ["K", "2c", 0, 0, 0.5], ["K", "4i", 0.3332, 0, 0.168], ["In", "4i", 0.3324, 0, 0.6655], ["Br", "4i", 0.1661, 0, 0.5857], ["Br", "4i", 0.1701, 0, 0.0816], ["Br", "4i", 0.4989, 0, 0.2594]], "relaxed_in": "r²SCAN+rVV10", "starting_structure": "a calculated one from the Alexandria database"}, "values": {"sites": {"Rb": {"Vzz_1e21_V_per_m2": -0.66, "asymmetry": 0.72, "isotope": "87Rb", "quadrupole_coupling_size_MHz": 2.12, "highest_NQR_line_MHz": 1.15}, "K1": {"Vzz_1e21_V_per_m2": 0.41, "asymmetry": 0.72, "isotope": "39K", "quadrupole_coupling_size_MHz": 0.591, "highest_NQR_line_MHz": 0.32}, "K2": {"Vzz_1e21_V_per_m2": -0.23, "asymmetry": 0.03, "isotope": "39K", "quadrupole_coupling_size_MHz": 0.331, "highest_NQR_line_MHz": 0.165}, "In": {"Vzz_1e21_V_per_m2": -0.43, "asymmetry": 0.06, "isotope": "115In", "quadrupole_coupling_size_MHz": 7.99, "highest_NQR_line_MHz": 1.33}, "Br1": {"Vzz_1e21_V_per_m2": 1.06, "asymmetry": 0.24, "Vzz_axis": "at 59° to its shortest bond (to K)", "isotope": "79Br", "quadrupole_coupling_size_MHz": 7.93, "highest_NQR_line_MHz": 4.0}, "Br2": {"Vzz_1e21_V_per_m2": -3.51, "asymmetry": 0.23, "Vzz_axis": "along its bonds to K and Rb", "isotope": "79Br", "quadrupole_coupling_size_MHz": 26.2, "highest_NQR_line_MHz": 13.2}, "Br3": {"Vzz_1e21_V_per_m2": 3.54, "asymmetry": 0.01, "Vzz_axis": "along its bonds to In and K", "isotope": "79Br", "quadrupole_coupling_size_MHz": 26.4, "highest_NQR_line_MHz": 13.2}}}, "ground_state": {"method": "r²SCAN+rVV10", "program": "dft", "energy_above_hull_meV_per_atom": 37, "magnetic_order": "none"}, "notes_on_the_results": {"notes": ["By Löwdin's projections, Br1's p orbital along the axis of Vzz holds 1.85 electrons, and the two across it 1.86 each on average; Br2's p orbital along the axis of Vzz holds 1.92 electrons, and the two across it 1.86 each on average; Br3's p orbital along the axis of Vzz holds 1.86 electrons, and the two across it 1.93 each on average. These counts move charge from anions to cations, so they compare only between sites with like neighbours, and to about 0.03 electron. In our tests an imbalance of under 0.2 electron followed the gradient poorly."]}, "run_times": {"this_property": ["r²SCAN+rVV10 single point with electric field gradients (12 atoms, 96 k-points): 16 s on 16 vCPUs (Intel Xeon).", "r²SCAN+rVV10 single point (12 atoms, 96 k-points): 23 s on 16 vCPUs (Intel Xeon).", "Together these used 10 vCPU-minutes."]}}